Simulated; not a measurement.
{"formula": "Au4In", "space_group": "P2_1/c", "property": "relaxed structure and formation energy", "method": {"name": "r²SCAN", "program": "dft", "known_error": "On alloys and other crystals with few anions or none in our tests, it missed measured formation enthalpies by 0.05 eV per atom and volumes by 1.5% on average. Its competing phases and elements may have used any of our builds. Put on one zero, their energies agreed within 0.13 meV per atom in nine of ten, but about one magnetic run in fifty ended in another state."}, "notes": ["A learned potential took the relaxation's first steps, and DFT finished it. No distortion of lower symmetry was looked for, except any that an order of spins or orbitals brings, so the crystal may be unstable against one.", "The values with spin–orbit coupling rest on a further run, with no atom moved. All the others leave it out.", "The hull is built from a list of measured and predicted phases of these elements, in the same method. Most of those were relaxed by a learned potential and then loosely by DFT, which in a few left the potential's cell as it was.", "In our tests the cohesive energies of 22 transition metals missed by 0.4 eV per atom on average, and a compound carries its elements' errors in proportion.", "The states at the Fermi level are averaged over about 0.1 eV.", "A label such as Au1 counts that element's sites, in the structure's order.", "The formation energy is relative to fcc Au and tetragonal In."], "values": {"formation_energy_eV_per_atom": -0.063, "energy_above_hull_meV_per_atom": 51, "cohesive_energy_eV_per_atom": 3.28, "band_gap_eV": 0.0, "states_at_fermi_level_per_eV_per_atom": 0.27, "unenhanced_sommerfeld_coefficient_mJ_per_K2_per_mol_of_atoms": 0.64, "density_g_per_cm3": 14.8, "volume_Å3_per_atom": 20.26, "magnetic_order": "none", "formation_energy_with_spin_orbit_eV_per_atom": -0.065, "band_gap_with_spin_orbit_eV": 0.0, "states_at_fermi_level_with_spin_orbit_per_eV_per_atom": 0.29, "dimensions_of_bonding": 3, "is_polar": false, "nearest_neighbours_Å": {"Au–Au": 2.79, "Au–In": 2.8}, "neighbours": {"Au1": "7 Au at 2.79 to 3.03 Å and 2 In at 2.80 and 3.47 Å", "Au2": "7 Au at 2.79 to 3.03 Å and 2 In at 2.81 and 2.84 Å", "In": "8 Au (6 at 2.80 to 2.84 and 2 at 3.47 Å)"}, "lowest_mixture_of_other_formulas": [{"formula": "Au10In3", "space_group": "P6_3/m", "share_of_atoms": 0.52, "formation_energy_eV_per_atom": -0.131, "structure_is_from": "the Materials Project"}, {"formula": "Au5In", "space_group": "R32", "share_of_atoms": 0.48, "formation_energy_eV_per_atom": -0.095, "structure_is_from": "Alexandria"}], "energy_above_that_mixture_meV_per_atom": 51}, "structure": {"cell": {"a": 4.086, "b": 5.663, "c": 9.596, "beta": 114.15}, "sites": [["Au", "4e", 0.1542, 0.0658, 0.4003], ["Au", "4e", 0.4858, 0.2151, 0.7324], ["In", "2a", 0, 0, 0]], "relaxed_in": "r²SCAN", "before_relaxation": {"source": "a calculated one from the Alexandria database", "space_group": "P2_1/c", "cell": {"a": 4.145, "b": 5.725, "c": 9.684, "beta": 114.37}, "sites": [["Au", "4e", 0.1522, 0.0579, 0.3992], ["Au", "4e", 0.4859, 0.2185, 0.734], ["In", "2a", 0, 0, 0]]}}, "notes_on_the_results": {"notes": ["Another structure of this formula, one from Alexandria in space group P-1, lies 48 meV per atom below the crystal. That structure has a formation energy of −0.111 eV per atom and 18.2 Å³ per atom, and is listed with 5 atoms in its primitive cell. On its own mesh of k-points, that structure's gap is zero in r²SCAN.", "No lower state came from starting with parallel spins."]}, "run_times": {"relaxation_and_ground_state": ["The learned potential PET-MAD, first guess at the structure, which DFT may not use (10 atoms): 13 s on 4 vCPUs (Intel Xeon).", "r²SCAN single point, 2 runs (10 atoms): 20 s (144 k-points, light settings) and 24 s (48 k-points, spin-polarised) on 4 vCPUs (Intel Xeon).", "r²SCAN single point, 3 runs (10 atoms): from 10 s (144 k-points, spin-polarised, light settings) to 22 s (432 k-points) on 16 vCPUs (Intel Xeon), summing to 43 s.", "r²SCAN relaxation, 2 runs (10 atoms): 30 s (432 k-points, 5 steps) and 31 s (210 k-points, 8 steps) on 16 vCPUs (Intel Xeon).", "r²SCAN single point with band energies (10 atoms, 210 k-points, bands at 320 k-points): 43 s on 16 vCPUs (Intel Xeon).", "r²SCAN single point with density of states (10 atoms, 105 k-points, 840-point k-mesh for the density of states): 6 s on 16 vCPUs (AMD EPYC).", "r²SCAN+SOC single point with density of states (10 atoms, 105 k-points, 840-point k-mesh for the density of states): 74 s on 16 vCPUs (Intel Xeon).", "Together these used 64 vCPU-minutes."]}}